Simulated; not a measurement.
{"step": "CpH* → (Cp)* + H*", "abbreviations": {"CpH": "cyclopentadiene, C5H6", "Cp": "cyclopentadienyl, C5H5"}, "face": "Al₃Ti(110)", "about": "Part of a network of reactions for the thermal atomic layer deposition of Al3Ti on itself. The slab was cut from the crystal at rev-vdW-DF2's lattice (a = 3.833, c = 8.610 Å), and is 8.1 Å thick, with its lowest 57% of atoms held and Al outermost. In rev-vdW-DF2 it had the lowest surface energy of 23 endings of 9 low-index faces that aren't polar, each in its smallest cell, at chemical potentials midway between those of the film's equilibria with its two neighbouring solids. In rev-vdW-DF2's tests of this slab with Cl, CO and an adatom, a finer k-mesh than the energies' moved an energy of adsorption by up to 0.03 eV (1.9%), a wider cell (where the site was the same) by 0.007 eV (0.5%), and more held layers by 0.07 eV (4.5%), where the percentages are of those energies' mean size.", "method": "Plane-wave PAW DFT in our DFT code. rev-vdW-DF2 made the structures and vibrations, from starts that learned potentials proposed, and r²SCAN+rVV10, optB88-vdW and RPBE are single points on those structures. optB88-vdW is close kin to rev-vdW-DF2, so their agreement shows little, and RPBE has no dispersion, so it binds large fragments too weakly. A star marks what is adsorbed. Each fragment is alone in its cell on a clean face, where a film that grows is crowded and rough. Energies are electronic, with no zero-point energy unless they say so. The slab is Al66Ti18, with its lowest 48 atoms held, in a cell of 1.40 nm² by 25 Å, with a dipole correction. Its k-mesh is 2×2 shifted for structures and 3×3 shifted for energies, which are extrapolated from a Gaussian smearing of 0.2 eV. Each energy had a search for lower electronic states. rev-vdW-DF2's also tested for a magnet, and the other methods have spin only where it found one. Wavenumbers are with the slab held still, so by the reduced mass the stretch of a bond to one of its atoms is too low, by up to about half where that atom is much the lighter. Reactants and products are each at their lowest found, and apart, from runs that aren't among those timed here. Free molecules and solids were relaxed in rev-vdW-DF2 too, in cells and meshes of their own, and each method has one cutoff for them and the slab. Atoms count as bonded within 1.22 times the sum of their covalent radii plus 0.1 Å, and hollows of different stacking aren't told apart.", "search": "The learned potential PET-MAD began 18 scans and 40 guesses with the bonds half made, and refined the lowest, which it also tried at 24 other places. Another learned potential climbed from 32 copies of the lowest tops. DFT tried 3 of the lowest paths, and a lower one may exist. Moves between sites and conformers are taken to be faster than the step. One calculator jumped between all these structures, which is the likely cause of any warning on its trajectory's energy.", "known_errors": ["Against 15 barriers of small molecules on Ru, Rh, Ir and NiAl, derived from measurements (three are those of functionals that match molecular beams, one of them RPBE), the mean absolute error was 0.41 eV (46% of the mean size) in rev-vdW-DF2, 0.50 (55%) in r²SCAN+rVV10, 0.35 (39%) in optB88-vdW and 0.16 (18%) in RPBE. On average rev-vdW-DF2 put the 7 from the gas 0.56 eV (77%) too low, the 5 splittings on the surface 0.29 eV (31%) too low and the 3 recombinations 0.28 eV (22%) too high. In rev-vdW-DF2, 29 differences between them of over 0.2 eV (0.87 on average) were 58% off, and 86% had the right sign. So rev-vdW-DF2 missed our pass mark (0.2 eV and 25%, with differences under 50% off and 85% right in sign). RPBE met it. Trends between faces are barely tested. No measured case had a halogen, a precursor or a large ligand, or was on Mo or a silicide.", "A random 162 steps were searched again on PET-MAD alone, about three times as hard and from another seed. In rev-vdW-DF2 its top was over 0.1 eV lower (about 14% of a typical barrier) in 24, and that much higher in 11. Only 10 of the lower ones were converged saddles that lead to the products, and those were at most 0.5 eV lower.", "As a test of the program alone, VASP made r²SCAN+rVV10 single points on the same structures for 1099 steps of smaller fragments without spin. Its barriers differed from our DFT code's by a mean 0.004 eV (0.6% of their mean size), and by at most 0.03."], "outcome": "The top is a saddle that was converged on DFT's forces, with a negative curvature along its mode. DFT relaxations from its two sides gave the structures before and after it. Those could stop at 0.05 eV/Å, so either may be a shelf and no true minimum.", "top_above_the_reactants_eV": {"rev-vdW-DF2": 0.69, "r²SCAN+rVV10": 0.71, "optB88-vdW": 0.78, "RPBE": 0.77, "range": "0.09 eV, 12% of their mean size (0.09 eV without RPBE)"}, "top_above_the_free_molecule_eV": {"rev-vdW-DF2": -0.14, "r²SCAN+rVV10": -0.14, "optB88-vdW": -0.09, "RPBE": 0.77, "range": "0.91 eV, 319% of their mean size (0.05 eV without RPBE)", "signs": "differ, but only by RPBE's"}, "reaction_energy_eV": {"rev-vdW-DF2": -0.14, "r²SCAN+rVV10": -0.15, "optB88-vdW": -0.13, "RPBE": -0.06, "range": "0.09 eV, 75% of their mean size (0.02 eV without RPBE)", "signs": "agree"}, "rates": {"about": "By transition-state theory, at kT/h over the highest in free energy of the top and the two sides, with no tunnelling, diffusion or count of equivalent paths. Where two fragments meet, a constant is per site, and is to be multiplied by both coverages. The adsorbate's atoms vibrate harmonically on a rigid slab, with imaginary modes and those under 50 cm⁻¹ raised to that, which understates the entropy of what is loosely bound.", "°C": [200, 300, 400], "forward": {"rev-vdW-DF2_zero_point_change_to_the_top_eV": -0.19, "rev-vdW-DF2_prefactor_over_the_top_at_300_°C_per_s": "2.6e+13", "log10_rate_constant_per_s": {"rev-vdW-DF2": [8.0, 9.0, 9.7], "r²SCAN+rVV10": [7.7, 8.8, 9.6], "optB88-vdW": [7.0, 8.2, 9.1], "RPBE": [7.1, 8.3, 9.2], "range": [1.0, 0.8, 0.6], "range_without_RPBE": [1.0, 0.8, 0.6]}}, "backward": {"rev-vdW-DF2_zero_point_change_to_the_top_eV": -0.06, "rev-vdW-DF2_prefactor_over_the_top_at_300_°C_per_s": "8.5e+12", "log10_rate_constant_per_s": {"rev-vdW-DF2": [4.7, 6.2, 7.2], "r²SCAN+rVV10": [4.3, 5.8, 6.9], "optB88-vdW": [3.8, 5.5, 6.6], "RPBE": [4.8, 6.2, 7.3], "range": [1.0, 0.7, 0.7], "range_without_RPBE": [0.9, 0.7, 0.6]}}, "from_the_gas": {"about": "Of an ideal gas that is trapped at every collision, and then either leaves or takes this step, on 15 sites a nm².", "collisions_per_site_and_s_at_10_Pa": [9900.0, 9000.0, 8300.0], "log10_chance_per_collision": {"rev-vdW-DF2": [-1.0, -1.4, -1.6], "r²SCAN+rVV10": [-1.1, -1.4, -1.6], "optB88-vdW": [-1.6, -1.8, -1.9], "RPBE": [-10.7, -9.4, -8.4], "range": [9.7, 8.0, 6.8], "range_without_RPBE": [0.6, 0.4, 0.3]}}}, "in_rev-vdW-DF2": {"apart": {"CpH*": "C to 1 Al (×2)", "(Cp)*": "C to 1 Al (×2)", "H*": "H to 2 Al and 1 Ti"}, "along_the_path": {"before": {"eV_against_the_top_on_the_structures_mesh": -0.69, "parting_C7–H9_Å": 1.1, "bonded": "C to 1 Al (×2)"}, "top": {"eV_against_the_top_on_the_structures_mesh": 0.0, "parting_C7–H9_Å": 1.45, "bonded": "C to 1 Al (×2)"}, "after": {"eV_against_the_top_on_the_structures_mesh": -1.08, "parting_C7–H9_Å": 2.66, "bonded": "C to 1 Al (×2); H to 2 Al and 1 Ti"}}, "at_the_top": {"bonds_to_the_slab_Å": {"C1–Al(s)": [2.46], "C3–Al(s)": [2.46]}, "own_bonds_Å": {"C1–C3": 1.46, "C3–C5": 1.4, "C5–C7": 1.44, "C1–C10": 1.39, "C7–C10": 1.44}, "bader_charge_e": -0.58, "bader_charges_e": {"C1": -0.24, "C3": -0.24, "C5": -0.09, "C7": -0.07, "C10": -0.09}, "work_function_eV": {"clean": 4.3, "with_it": 4.03}, "largest_move_of_a_slab_atom_Å": 0.06, "wavenumbers_cm-1": "1105i 50 72 75 156 182 209 500 526 658 691 794 813 822 829 855 863 964 1007 1007 1044 1052 1104 1242 1322 1349 1424 1451 3100 3104 3114 3119 3127", "structure_Å": "C1 0.00 0.00 2.39; H2 -0.61 0.90 2.42; C3 1.46 -0.01 2.39; H4 2.08 0.89 2.43; C5 1.88 -1.32 2.57; H6 2.91 -1.67 2.62; C7 0.72 -2.17 2.47; H8 0.71 -3.23 2.75; H9 0.72 -2.26 1.03; C10 -0.44 -1.31 2.57; H11 -1.47 -1.65 2.62; Al(s) -0.65 -0.43 0.05; Al(s) 2.10 -0.42 0.05"}}, "notes": ["No barrier was sought between the gas and its adsorbed state."], "notes_on_the_results": {"doubts": ["The minimum just after the top lies 0.25 eV below the products apart, so the way back from there is that much higher."]}, "run_times": ["a search for a fragment's poses with the learned potential PET-MAD (95 atoms): 1,265 s on 16 vCPUs (Intel Xeon).", "a search for a step's saddles with the learned potential PET-MAD (95 atoms): 1,145 s on 16 vCPUs (Intel Xeon).", "rev-vdW-DF2 search for a saddle and its ends in our DFT code, with the learned potential PET-MAD choosing the steps, 2 runs (95 atoms): 501 to 764 s each on 16 vCPUs (Intel Xeon).", "rev-vdW-DF2 relaxation of a slab in our DFT code (84 atoms): 22 s on 16 vCPUs (AMD EPYC).", "rev-vdW-DF2 single point on a slab in our DFT code, with a search for lower electronic states, 3 runs (84 to 95 atoms): 16 to 305 s each on 16 vCPUs (AMD EPYC, Intel Xeon).", "r²SCAN+rVV10 single point on a slab in our DFT code, with a search for lower electronic states, 2 runs (84 to 95 atoms): 87 to 398 s each on 16 vCPUs (AMD EPYC, Intel Xeon).", "optB88-vdW single point on a slab in our DFT code, with a search for lower electronic states, 2 runs (84 to 95 atoms): 23 to 41 s each on 16 vCPUs (AMD EPYC).", "RPBE single point on a slab in our DFT code, with a search for lower electronic states, 2 runs (84 to 95 atoms): 21 to 37 s each on 16 vCPUs (AMD EPYC).", "searches for saddles and their ends with a learned potential, and not DFT (95 atoms): 19 s on one shared H100.", "rev-vdW-DF2 force constants of an adsorbate by finite differences in our DFT code, 2 runs (95 atoms): 554 to 587 s each on 16 vCPUs (Intel Xeon)."]}